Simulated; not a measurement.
{"formula": "SrPt6Ga12", "space_group": "R-3m", "property": "electric field gradients and quadrupole couplings", "method": {"name": "r²SCAN", "program": "dft", "known_error": "These runs use's own PAW data, which differ from the ground state's."}, "notes": ["The gradients are for atoms at rest. Vzz is the tensor's principal value of largest size. A coupling is the size of eQVzz/h, for the isotope's tabulated quadrupole moment Q (Stone, IAEA, INDC(NDS)-0833, 2021). A site's number counts its element's sites in the structure's order.", "Spin–orbit coupling is left out, which can move the gradients at and beside Pt. In our tests it moved some heavy elements' by next to nothing, and Bi's in Bi₂Se₃ by over half.", "We haven't compared a gradient at Pt with measurement, so the known error doesn't cover it."], "caution": "Some of these results are doubtful; see the notes after them.", "structure": {"cell": {"a": 11.344, "c": 8.825}, "sites": [["Sr", "3a", 0, 0, 0], ["Pt", "18h", 0.1434, 0.8566, 0.5733], ["Ga", "18g", 0.3887, 0, 0.5], ["Ga", "18h", 0.0852, 0.9148, 0.316]], "relaxed_in": "r²SCAN", "starting_structure": "a calculated one from the Alexandria database"}, "values": {"sites": {"Sr": {"Vzz_1e21_V_per_m2": -3.1, "asymmetry": 0.0, "isotope": "87Sr", "quadrupole_coupling_size_MHz": 22.9, "highest_NQR_line_MHz": 3.81}, "Pt": {"Vzz_1e21_V_per_m2": -4.53, "asymmetry": 0.25, "Vzz_axis": "along c"}, "Ga1": {"Vzz_1e21_V_per_m2": -6.4, "asymmetry": 0.68, "isotope": "69Ga", "quadrupole_coupling_size_MHz": 26.5, "highest_NQR_line_MHz": 14.2}, "Ga2": {"Vzz_1e21_V_per_m2": 5.91, "asymmetry": 0.24, "isotope": "69Ga", "quadrupole_coupling_size_MHz": 24.4, "highest_NQR_line_MHz": 12.3}}}, "ground_state": {"method": "r²SCAN", "program": "dft", "energy_above_hull_meV_per_atom": 55, "magnetic_order": "none"}, "notes_on_the_results": {"notes": ["By Löwdin's projections in the DFT code, Pt's d orbitals hold 8.96 electrons, and dxy + dx²−y² − (dxz + dyz)/2 − dz² is +0.01, with z along the axis of Vzz. These counts move charge from anions to cations, so they compare only between sites with like neighbours, and to about 0.03 electron. A positive imbalance makes Vzz more positive, but uneven p orbitals, which aren't counted, often outweigh it.", "The gradient at Pt is what is left of large parts that cancel.", "At Sr, Ga1 and Ga2, a coarser mesh of k-points may change the gradient by up to a quarter, or by 0.04 × 10²¹ V/m² where it is small."]}, "run_times": {"this_property": ["r²SCAN single point with electric field gradients (19 atoms, 9×9×9 k-mesh): 83 s on 4 vCPUs (Intel Xeon).", "r²SCAN single point with electric field gradients on a coarser k-mesh as a check (19 atoms, 7×7×7 k-mesh): 82 s on 4 vCPUs (Intel Xeon).", "r²SCAN single point (19 atoms, 7×7×7 k-mesh): 22 s on 16 vCPUs (Intel Xeon).", "Together these used 17 vCPU-minutes."]}}